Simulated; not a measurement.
{"formula": "SnSe", "space_group": "Cmcm", "property": "point defect", "of": {"defect": "F on Se's site"}, "method": {"name": "HSE06 supercell at one k-point, with the atoms held where r²SCAN+rVV10 left them after a search in PBEsol, and corrected for its size", "program": "VASP 6.6.1, with our DFT code for the band gap and the permittivities, and pydefect 0.10.1 for the correction", "known_error": "Twenty donors' levels were 0.13 eV from measured ones on average, but the eight deeper than 0.1 eV were 0.3 off and the worst 1.2."}, "notes": ["Charges from +1 to −1 were calculated, in a supercell of 48 atoms whose images lie 11.8 Å apart. There, at one mean-value k-point, away from Γ, VASP relaxed nine defect structures with PBEsol, and then, with r²SCAN+rVV10, the best at each charge that the defect held. A relaxation stops, often at its first step in the second functional, once it is predicted to gain under 4 meV more in the first or 8 meV in the second, and that gain is counted. One that runs out of steps may have up to 50 meV left. The size correction (after Kumagai and Oba) uses a static permittivity taken as 21 to over 200 by axis. In our DFT code's perturbation theory with r²SCAN a polar vibration is imaginary, at 68i cm⁻¹, so the crystal has no static permittivity of its own, and that vibration is taken as real and very soft.", "Only the nearest neighbours are listed, so longer bonds may be left out.", "A shallow level's depth isn't the hybrid's own, since the model takes its mass and permittivity from the study in r²SCAN.", "The remaining notes are on the crystal's structure and ground state.", "A real form can lie above another if it is made at high pressure or temperature. DFT can also misrank two forms, as r²SCAN puts rutile above anatase, and hcp Co above bcc."], "caution": "Some of these results are doubtful; see the notes after them.", "values": {"host_band_gap_eV": 0.48, "stable_charges": [1, 0], "transition_levels": [{"charges": "+1/0", "above_valence_band_eV": 0.48, "below_conduction_band_eV": 0.0, "kind": "shallow donor"}]}, "structure": {"cell": {"a": 4.249, "b": 11.787, "c": 4.224}, "sites": [["Sn", "4c", 0, 0.1252, 0.25], ["Se", "4c", 0, 0.3547, 0.25]], "relaxed_in": "r²SCAN+rVV10", "starting_structure": "a calculated one from the Materials Project"}, "ground_state": {"method": "r²SCAN+rVV10", "program": "our DFT code", "energy_above_hull_meV_per_atom": 20, "magnetic_order": "none"}, "notes_on_the_results": {"notes": ["By its imaginary polar vibration the perfect crystal would distort at 0 K, and these numbers are for the undistorted form.", "VASP then ran HSE06 on three of the defect's structures and on the perfect cell, with the atoms held. Those are the states that were stable in r²SCAN or might become so, and the hybrid hasn't tested any other charge. The valence-band top is the perfect cell's highest level, moved by r²SCAN's step from its k-point to the true top, and the gap of 0.5 eV is HSE06's by our DFT code. These values leave out spin–orbit coupling, which narrows the ground state's gap by 0.03 eV.", "As the Fermi level rises through the gap, the defect's charge goes from +1 to 0. (+1/0) is shallow: no deeper state of its electron was found, and a hydrogen-like model with a calculated band mass of 0.2 free-electron masses binds it by under 0.01 eV. No negative state was found to be stable in the gap (though the crossing (+1/−1) lies only 0.33 eV inside the conduction band).", "Counting from the valence-band top, the study from r²SCAN+rVV10's energies, in the same gap, has (+1/0) shallow, under 0.01 eV from the conduction-band bottom by a hydrogen-like model.", "At a charge of +1, it has 3 Sn at 2.17 to 2.78 Å, where Se had 5 Sn at 2.70 to 3.01 Å (of which 2 Sn are now 3.86 to 3.94 Å away), and lies 0.8 Å off the site.", "In HSE06 some of the charge is in a band at a charge of 0, so that state is left out.", "These further numbers aren't settled. A state at a charge of 0 isn't counted, since some of the charge is in a band. If it is counted, then by HSE06's own states, at +1, 0 and −1, (+1/0) lies 0.64 eV inside the conduction band. The energy of so spread an electron depends on the cell. At its one k-point, the perfect crystal's lowest empty level lies 0.80 eV above the conduction-band bottom, and the electron gains up to 0.10 eV by exchange with itself.", "The remaining notes are on the crystal's structure and ground state.", "The crystal lies 20 meV per atom above another structure of this formula, one from the Materials Project in space group Pnma.", "In r²SCAN+rVV10, a gap as narrow as this crystal's is often half the real one, or less."]}, "run_times": {"this_property": ["Our DFT code, r²SCAN single point, 2 runs (4 atoms): 4 s (120 k-points) and 7 s (420 k-points) on 4 vCPUs (AMD EPYC).", "Our DFT code, r²SCAN single point with band energies, 4 runs (4 atoms): from 5 s (192 k-points, bands at 4 k-points) to 12 s (216 k-points, bands at 203 k-points) on 4 vCPUs (AMD EPYC), summing to 30 s.", "Our DFT code, HSE06 single point with band energies (4 atoms, 189 k-points, bands at 10 k-points): 87 s on 16 vCPUs (AMD EPYC).", "Our DFT code, r²SCAN DFPT Γ-point phonons, permittivity and Born charges with their ground state (4 atoms, 420 k-points, 990-point k-mesh for the density and further k-points of its own for the field's response): 77 s on 16 vCPUs (AMD EPYC).", "pydefect, finite-size charge corrections, 10 runs: 3 to 4 s each on 4 vCPUs (AMD EPYC), summing to 31 s.", "Its runs, timed or not, include those on the perfect crystal, and the semilocal search for the defect's structures."]}}